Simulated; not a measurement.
{"formula": "ScHf2Zn2", "space_group": "Cmcm", "property": "orbital make-up of the electronic states", "method": {"name": "r²SCAN, with Löwdin's projections of the states", "program": "our DFT code", "known_error": "In our tests on 61 crystals, our DFT code and VASP agreed within 0.05 eV on a centre and 1 point on a share nine times in ten, but another choice of orbitals often changes a share by 10 to 60% of itself, and typically moves a centre by 0.1 eV, or by 0.3 for an early metal's d and 0.7 for a metal's p."}, "notes": ["Our DFT code projects the states on free atoms' orbitals, made orthogonal by Löwdin's method, and our own script averages over energy, so counts and shares are approximate.", "A shell's centre is the mean energy of the middle 80% of its filled states, over all its element's atoms, and its marks are the means around their 10% and 90% points. Its count includes its share of the bonds, so a formally empty shell has one too.", "In our tests against measurement (in arXiv:1505.05245 and arXiv:2007.11150), r²SCAN put the d states of Zn and Cd 1.6 to 3.2 eV too high.", "Energies are from the Fermi level, and states are counted down to −17 eV. A shell may have gaps between its marks, so its centre is a mean and needn't be a level. Weight in a distant band can pull a mark far out, and the centre too.", "Densities of states are of both spins, and are converged to about 5%, except beside narrow peaks and in dips. Those at the Fermi level are averaged over about 0.1 eV, so beside a steep edge they take in its tail.", "The rest of the states lies in shells that aren't named, such as most elements' outer s, or in no orbital, as between the atoms. Most metals' empty p shells aren't projected on, so their neighbours' counts and shares take in part of that weight.", "The d shell of Sc is wide enough to take in part of the neighbours' states, so its weight in the filled states and at the Fermi level can be too high.", "These states are calculated without spin–orbit coupling, which would split Hf 5d."], "structure": {"cell": {"a": 3.253, "b": 24.604, "c": 4.728}, "sites": [["Sc", "4c", 0, 0.1498, 0.25], ["Hf", "4c", 0, 0.7671, 0.25], ["Hf", "4c", 0, 0.9551, 0.25], ["Zn", "4c", 0, 0.3642, 0.25], ["Zn", "4c", 0, 0.5525, 0.25]], "relaxed_in": "r²SCAN", "starting_structure": "a calculated one from the Alexandria database"}, "values": {"filled_shells": {"Sc 3d": {"electrons_per_atom": 2.0, "centre_eV": -1.62, "lower_mark_eV": -4.6, "upper_mark_eV": -0.3}, "Hf 5d": {"electrons_per_atom": 3.4, "centre_eV": -1.74, "lower_mark_eV": -4.6, "upper_mark_eV": -0.4}, "Zn 3d": {"electrons_per_atom": 9.9, "centre_eV": -7.35, "lower_mark_eV": -7.5, "upper_mark_eV": -7.1}}, "states_at_the_fermi_level_per_eV_per_atom": 0.56, "mean_states_per_eV_per_atom_in_ranges_from_the_fermi_level": {"−1.5 to 0 eV": 0.73, "−0.3 to 0 eV": 0.64, "0 to 0.3 eV": 0.51, "0 to 1.5 eV": 0.82}, "shares_at_the_fermi_level_percent": {"Hf 5d": 50, "Sc 3d": 32, "Zn 3d": 1, "the rest": 17}, "states_at_the_fermi_level_per_eV_per_atom_of_its_element": {"Sc 3d": 0.9, "Hf 5d": 0.7, "Zn 3d": 0.013}}, "ground_state": {"method": "r²SCAN", "program": "our DFT code", "energy_above_hull_meV_per_atom": 60, "magnetic_order": "none"}, "notes_on_the_results": {"notes": ["Within 1.5 eV of the Fermi level the density of states, per eV and atom and averaged over about 0.1 eV, is highest (1.22) at +1.45 eV. Within 1.5 eV of the Fermi level it is lowest (0.50) at +0.25 eV."]}, "run_times": {"this_property": ["Our DFT code, r²SCAN single point with density of states (10 atoms, 968 k-points, 5,600-point k-mesh for the density of states): 85 s on 16 vCPUs (AMD EPYC)."]}}